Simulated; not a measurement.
{"material": "amorphous Ge₆Te₆₀Se₃₄", "family": "selector and phase-change alloys", "design": {"base": "Te", "second": "Se", "second_percent": 34, "third": "Ge", "third_percent": 6, "fourth": null, "fourth_percent": 0}, "nominal_atomic_percent": {"Ge": 6.0, "Se": 34.0, "Te": 60.0}, "method": "One cell of this glass, which learned potentials quenched from the melt and DFT then relaxed. One cell's values scatter about the glass's. The melts were cooled under a load, which was chosen to bring six trial glasses near their measured densities. So fast a quench leaves more disorder than a real glass has, and the composition may really crystallise or unmix. VASP then calculated the cells in r²SCAN+rVV10 at one k-point, without spin. A learned potential proposes how the ions follow a strain or a field, and directions in which it slides are pinned. That can leave one cell's modulus a fifth too high. The moduli are Voigt's averages, an upper bound. Neighbours are counted within 0.4 Å of the sum of their covalent radii but not across four-membered rings, and their means are over the atoms. The mean bond length averages each kind of bond's median. The formation energy is from the elements' crystals and molecules, with no correction. The electrons' responses are plain r²SCAN's. The spectrum is of independent electrons on a finer mesh, with the empty bands raised by HSE06's shift. Tauc's line is fitted where α is 100,000 to 400,000 per cm. The index is at 1550 nm, from that spectrum alone. The index leaves out the defects' absorption, below the Tauc gap or under 0.25 eV in r²SCAN. A nearly gapless cell's index can be a fifth from the others'.", "check_against_measurements": {"summary": "Against measurements on chalcogenide films and glasses, this method's mean error, and its root-mean-square error in a change, were: density 3% low and 4% (32 cases, and 1 with no value); Young's modulus 14% low and 20% (32 cases); index 7% high and 11% (18 cases); dielectric constant κ 4% high and 24% (8 cases, and 2 with no value); Tauc gap 22% low and 29% (27 cases). Over amorphous materials of all sorts, they were 1% high and 2% for 50 bond lengths, and 1% high and 13% for 53 coordination numbers. Between like materials the Tauc gap did no better than predicting no change. There were too few cases to judge dielectric constant κ. No formation energy or thermal conductivity was compared.", "properties": {"density": {"bar": "met", "least_change_taken_as_resolved": "10%"}, "Young's modulus": {"bar": "missed, with an error in a change of 20%, against a bar of 13% and 44% for predicting no change", "least_change_taken_as_resolved": "22%"}, "refractive index": {"bar": "missed, with an error in a change of 11%, against a bar of 3.5% and 22% for predicting no change", "least_change_taken_as_resolved": "13%"}, "mean bond length": {"bar": "missed, with an error in a change of 2.7% among films, against a bar of 2% and 22% for predicting no change", "least_change_taken_as_resolved": "4%"}, "mean coordination number": {"bar": "missed, with an error in a change of 13% (15% among films), against a bar of 10% and 69% for predicting no change", "least_change_taken_as_resolved": "17%"}}, "failed": {"Tauc gap, between like materials": "an error in a change of 29%, against a bar of 9% and 24% for predicting no change"}}, "atoms_in_the_cell": {"Ge": 6, "Se": 34, "Te": 60}, "density_g_per_cm3": 5.211, "youngs_modulus_gpa": 16.266, "mean_coordination": 2.22, "mean_bond_length_angstrom": 2.628, "formation_energy_ev_per_atom": 0.044, "bulk_modulus_gpa": 12.774, "shear_modulus_gpa": 6.316, "failures": [], "structure_from_the_learned_potential": {"cubic_cell_side_angstrom": 15.032, "positions_angstrom": {"Ge": [[8.128, 9.446, 14.868], [13.124, 1.847, 5.389], [8.767, 4.226, 9.638], [11.067, 3.773, 12.453], [9.998, 6.199, 6.82], [8.931, 0.007, 4.444]], "Se": [[3.8, 13.103, 0.493], [13.838, 0.588, 3.483], [8.622, 7.498, 8.3], [9.56, 1.626, 6.05], [10.64, 4.293, 8.127], [0.065, 2.767, 6.415], [9.742, 11.075, 14.194], [7.121, 5.708, 8.709], [9.182, 5.874, 4.595], [11.654, 10.862, 8.273], [11.474, 2.049, 10.874], [7.45, 8.002, 13.166], [13.135, 4.963, 12.336], [6.221, 10.802, 0.36], [5.195, 9.452, 3.678], [7.758, 2.061, 9.62], [11.957, 7.447, 6.255], [6.886, 5.407, 4.76], [9.142, 0.954, 2.228], [9.158, 5.065, 11.821], [11.706, 3.567, 4.468], [10.095, 12.973, 4.585], [0.73, 7.054, 8.037], [14.522, 14.091, 6.916], [11.863, 13.679, 13.065], [8.657, 8.109, 1.761], [10.686, 3.055, 14.671], [0.607, 8.278, 12.292], [5.202, 1.803, 0.509], [6.696, 14.392, 4.977], [5.016, 11.407, 12.307], [3.95, 6.16, 6.294], [14.903, 0.865, 11.396], [2.684, 12.226, 7.743]], "Te": [[3.017, 5.209, 2.861], [0.548, 14.117, 13.292], [6.61, 3.278, 3.357], [11.109, 8.315, 11.463], [14.425, 10.043, 5.234], [13.05, 9.382, 9.856], [6.902, 14.181, 13.292], [9.254, 0.834, 11.359], [1.142, 6.55, 1.199], [3.633, 13.022, 10.951], [6.671, 8.836, 5.667], [4.907, 8.22, 14.471], [0.164, 11.947, 8.086], [3.256, 5.772, 10.249], [1.102, 12.737, 0.972], [3.826, 1.726, 10.233], [1.599, 1.319, 0.07], [6.103, 1.688, 6.155], [2.135, 9.582, 4.952], [14.154, 9.643, 2.465], [5.535, 14.057, 9.133], [10.794, 9.422, 4.967], [7.931, 11.822, 3.811], [5.237, 4.891, 11.996], [3.036, 12.185, 5.214], [1.942, 9.412, 10.458], [12.736, 14.991, 0.087], [6.697, 11.644, 8.413], [11.662, 0.36, 6.962], [1.523, 3.381, 13.265], [7.315, 1.843, 14.04], [5.483, 7.296, 2.137], [7.244, 13.058, 1.249], [13.969, 13.138, 4.366], [4.093, 0.035, 14.005], [3.425, 5.259, 14.059], [2.543, 9.097, 0.948], [0.76, 10.31, 14.087], [3.781, 3.821, 8.353], [14.284, 4.038, 1.12], [11.165, 8.85, 2.29], [10.556, 12.718, 9.692], [13.019, 6.141, 14.569], [13.808, 12.204, 12.17], [13.581, 5.788, 8.501], [2.965, 0.917, 3.387], [11.673, 9.421, 13.923], [14.489, 3.194, 8.871], [10.067, 14.042, 0.861], [1.497, 0.396, 9.532], [13.273, 12.216, 1.511], [13.386, 5.221, 3.501], [8.331, 11.4, 10.608], [1.183, 3.025, 3.45], [1.466, 6.32, 5.621], [3.473, 0.834, 6.091], [7.045, 4.624, 0.747], [9.756, 5.34, 0.531], [4.535, 9.006, 11.283], [4.743, 8.269, 7.55]]}}, "structure_relaxed_by_dft": {"cubic_cell_side_angstrom": 15.088, "positions_angstrom": {"Ge": [[8.109, 9.471, 14.97], [13.31, 1.864, 5.551], [8.824, 4.274, 9.706], [11.03, 3.889, 12.573], [10.031, 6.118, 6.793], [9.17, 15.043, 4.57]], "Se": [[3.327, 12.845, 0.426], [14.045, 0.651, 3.619], [8.569, 7.433, 8.162], [9.774, 1.529, 6.275], [10.747, 4.346, 8.249], [0.21, 2.769, 6.569], [9.847, 10.882, 14.143], [7.124, 5.62, 8.676], [9.221, 5.702, 4.583], [11.696, 11.247, 8.106], [11.573, 2.173, 11.009], [7.26, 7.965, 13.399], [12.994, 5.296, 12.581], [6.327, 11.015, 0.39], [5.223, 9.666, 3.666], [7.89, 2.085, 9.709], [11.938, 7.449, 6.224], [6.872, 5.44, 4.665], [9.337, 0.937, 2.354], [9.122, 5.172, 11.882], [11.813, 3.527, 4.652], [10.299, 12.96, 4.571], [0.885, 7.104, 8.009], [15.002, 14.166, 6.88], [11.752, 13.74, 13.088], [8.651, 8.13, 1.807], [10.564, 3.054, 14.739], [0.555, 8.305, 12.401], [4.811, 1.926, 0.12], [6.893, 14.443, 5.024], [5.052, 11.439, 12.301], [3.941, 5.917, 6.253], [0.003, 0.418, 11.277], [2.938, 12.079, 7.898]], "Te": [[2.926, 5.249, 2.86], [0.555, 13.553, 12.836], [6.507, 3.296, 3.339], [10.909, 8.273, 10.913], [14.629, 10.169, 5.31], [12.948, 9.531, 9.537], [6.834, 14.289, 13.362], [9.386, 0.896, 11.462], [0.924, 6.514, 1.257], [3.678, 13.138, 10.937], [6.662, 8.818, 5.642], [4.762, 8.332, 14.635], [0.39, 12.084, 8.238], [3.195, 5.949, 10.144], [1.433, 13.356, 2.045], [3.859, 2.003, 10.614], [1.501, 1.207, 15.027], [6.267, 1.676, 6.222], [2.299, 9.631, 4.944], [14.158, 9.723, 2.605], [5.612, 14.371, 9.258], [10.73, 9.425, 5.063], [8.106, 11.877, 3.773], [5.072, 5.049, 12.031], [3.21, 12.201, 5.339], [1.82, 9.554, 10.584], [13.031, 15.033, 14.893], [6.712, 12.025, 8.313], [11.89, 0.327, 7.094], [1.234, 3.351, 13.288], [7.249, 1.887, 14.277], [5.365, 7.468, 2.137], [7.46, 13.193, 1.181], [14.202, 13.214, 4.488], [3.918, 15.004, 13.884], [3.105, 5.25, 13.998], [2.232, 9.141, 1.009], [0.262, 10.068, 14.272], [3.801, 3.811, 8.463], [14.285, 3.958, 1.194], [11.118, 8.987, 2.382], [10.545, 12.908, 9.735], [12.854, 6.09, 14.979], [13.487, 12.07, 11.999], [13.811, 5.859, 8.585], [3.295, 0.981, 3.395], [11.488, 9.038, 13.468], [14.65, 3.282, 8.992], [10.328, 14.239, 0.813], [1.867, 0.396, 9.533], [13.874, 12.385, 1.344], [13.499, 5.137, 3.626], [8.316, 11.507, 10.483], [1.346, 2.929, 3.496], [1.484, 6.343, 5.528], [3.695, 0.719, 6.119], [6.874, 4.62, 0.762], [9.616, 5.316, 0.582], [4.465, 9.158, 11.186], [4.747, 8.02, 7.478]]}}, "run_times": ["melt and quench on a learned NEP in LAMMPS, and an anneal on PET-MAD-S 1.6, 6 runs (100 atoms): 619 to 651 s each on 4 vCPUs (Intel Xeon).", "r²SCAN+rVV10 relaxation in VASP, 6 runs (100 atoms): 1,544 to 5,110 s each on 16 vCPUs (AMD EPYC, Intel Xeon).", "a step, with no result, 4 runs: 64 to 7,988 s each on 16 vCPUs (AMD EPYC, Intel Xeon).", "r²SCAN+rVV10 elastic constants in VASP, 6 runs (100 atoms): 955 to 1,821 s each on 16 vCPUs (AMD EPYC, Intel Xeon).", "HSE06 levels in VASP, 4 runs (100 atoms): 197 to 310 s each on 16 vCPUs (AMD EPYC, Intel Xeon).", "r²SCAN optical spectrum in VASP, 4 runs (100 atoms): 491 to 872 s each on 16 vCPUs (AMD EPYC, Intel Xeon)."]}